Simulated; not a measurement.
{"property": "XPS core-level shifts at a defect", "host": "monoclinic HfO₂", "formula": "HfO2", "space_group": "P2_1/c", "defect": "Lu on a site of Hf next to S on a site of O", "symbol": "Lu_Hf–S_O(+3)", "charge": 3, "series": ["Core-level shifts of Lu in monoclinic HfO₂", "Core-level shifts of S in monoclinic HfO₂", "Core-level shifts of the host's atoms around a guest on a site of Hf next to S on a site of O in monoclinic HfO₂"], "method": "Every value is calculated by DFT, and not measured, in the plane-wave PAW program VASP 6.6.1. The cell has 144 sites, on a lattice from r²SCAN in our DFT code, with one mean-value k-point, a cutoff of 410 eV, a finer grid for the density than usual and the PAW files Hf_sv_GW, Lu, O and S_GW. The start is the lowest state of this charge in an earlier search of many sites, shapes and spins, in r²SCAN and HSE06. Its relaxation is in the meta-GGA r²SCAN, as a closed shell. That state's bonds, charges and core levels are used to choose at most three atoms, within 5.5 Å of the defect. On that structure, r²SCAN, the screened hybrid HSE06 and the GGA PBEsol give each one's binding energy as the difference of two total energies (ΔSCF), without and with a whole core hole. Its electron leaves the cell, the valence electrons relax, and the atoms and the other core electrons are held. The hole has no spin, and there is no spin–orbit coupling. Such an energy holds a constant of the PAW file, so only its shift is given, from a reference in the same supercell. Our own code aligns each cell with the perfect one by its far atoms' core levels, and takes out the potential of a charged defect's images, as Kumagai and Oba's point charges (Phys. Rev. B 89, 195205) in the crystal's calculated static permittivity. Bader charges are from critic2, with the smooth valence density summed in the whole density's basins, so they can differ from all-electron ones. The warm-ups start from neutral atoms' density, which in a charged cell draws a harmless warning from VASP's mixer (BRMIX).", "definitions": "A positive shift is to a higher binding energy. It's that between two peaks of one sample, with one Fermi level, in the limit of few defects. A defect that moves the Fermi level also moves all the peaks together, which isn't counted. A charged defect's own potential is counted, with no screening by free carriers or by a nearby defect of the other sign. The initial-state part is from the Kohn–Sham core level in the ground state, and the screening part is the rest, which is negative where the electrons screen the hole better than at the reference. The final state is the one that an SCF with a closed shell reached, and there are no satellites, widths or intensities. Few atoms lie beside a dilute defect, so a shift doesn't show that its peak could be seen. A small v is a vacancy.", "lab_check": "This method missed its lab check, whose mark was a mean miss of 25%. On 36 shifts of a host's atom with one or two known bonds changed, r²SCAN's mean miss was 0.63 eV, or 56% of the measured shifts' mean size (59% in HSE06 and 52% in PBEsol). Of the 34 that were measured at 0.3 eV or more, it gave 33 the right sign and 1 almost no shift, but it gave the smaller shift of Si–H in silicon the wrong sign. All are lines of O, C, Si, Ge or As, so no metal's line was checked, and none was measured at a lone defect in a bulk crystal. They are of the same bond at a surface, at an interface or in a film, where its strain, screening and charge differ. Our shift was too large in 13 of the 14 where our defect was charged (mostly O–H), and too small in 15 of the 22 where it was neutral. On 6 shifts between two forms of a guest, mostly in heavily doped or implanted samples, r²SCAN's mean miss was 2.55 eV (89%), with every sign right. Most of that miss is from two shifts in SiO₂ between forms of opposite charge, which it made about 2.5 times too large.", "known_error": "In our tests in r²SCAN, a cell about twice as large moved 35 shifts at 16 charged defects by a mean 0.02 eV (1.5% of their mean size) and at most 0.08, and 12 shifts at 6 neutral ones by a mean 0.04 eV (6%) and at most 0.15, at a deep defect in silicon. A cutoff of 600 eV with harder PAW files for the light elements moved 20 shifts by a mean 0.01 eV (0.7%). Like atoms' core levels in the perfect cells differ by up to 0.04 eV, and mostly by under 0.01, so a shift of under 0.1 eV means little. Searching 61 defects again, with three times the random moves, found a lower state at 7 of their 183 stable charges (4%).", "notes": ["In our tests on a few gas molecules, the frozen core of this PAW file for S made S 2p shifts about 6% larger than all-electron ΔSCF's in PySCF."], "lines": [{"line": "Lu 4d", "atom": "Lu1", "which": "the defect's own Lu", "neighbours_in_r²SCAN": "6 O at 2.08 to 2.33 Å and 1 S at 2.79 Å", "Bader_charge_in_r²SCAN_e": 2.18, "against": "the line of Lu_Hf(-1) in the same crystal", "shift_eV": {"r²SCAN": 1.49, "HSE06": 1.54, "PBEsol": 1.42}, "agreement_between_methods": "The three methods agree on the sign. They span 0.12 eV, or 8% of their mean size.", "parts_in_r²SCAN_eV": {"initial_state": 1.59, "screening": -0.1}, "alignment_and_images_included_in_r²SCAN_eV": 0.81, "reference_sites_in_r²SCAN": [{"neighbours": "7 O at 2.14 to 2.33 Å", "Bader_charge_e": 2.2}]}, {"line": "S 2p", "atom": "S2", "which": "the defect's own S", "neighbours_in_r²SCAN": "2 O at 1.58 to 1.61 Å, 3 Hf at 2.44 to 3.08 Å and 1 Lu at 2.79 Å", "Bader_charge_in_r²SCAN_e": 1.14, "against": "the line of S_O(0) in the same crystal", "shift_eV": {"r²SCAN": 6.13, "HSE06": 6.34, "PBEsol": 5.74}, "agreement_between_methods": "The three methods agree on the sign. They span 0.60 eV, or 10% of their mean size.", "parts_in_r²SCAN_eV": {"initial_state": 5.85, "screening": 0.28}, "alignment_and_images_included_in_r²SCAN_eV": 0.48, "reference_sites_in_r²SCAN": [{"neighbours": "5 Hf at 2.37 to 3.18 Å and 8 O at 2.68 to 3.00 Å", "Bader_charge_e": -1.12}]}, {"line": "O 1s", "atom": "O3", "which": "the O whose bonds the defect changes most, or one of several such, which is on or near a site of its own, 1.6 Å from the nearest part of the defect", "neighbours_in_r²SCAN": "1 S at 1.58 Å, 1 Hf at 2.21 Å and 1 Lu at 2.33 Å", "Bader_charge_in_r²SCAN_e": -1.3, "against": "the line of O on the same kind of site in the perfect crystal", "shift_eV": {"r²SCAN": 3.21, "HSE06": 3.28, "PBEsol": 3.0}, "shift_from_the_mean_line_of_all_its_sites_eV": {"r²SCAN": 2.96, "HSE06": 3.02, "PBEsol": 2.76}, "agreement_between_methods": "The three methods agree on the sign. They span 0.28 eV, or 9% of their mean size.", "parts_in_r²SCAN_eV": {"initial_state": 3.05, "screening": 0.16}, "alignment_and_images_included_in_r²SCAN_eV": 0.55, "reference_sites_in_r²SCAN": [{"share": 0.5, "neighbours": "4 Hf at 2.14 to 2.25 Å", "Bader_charge_e": -1.36, "shift_from_the_mean_eV": 0.24}, {"is_this_atom's": true, "share": 0.5, "neighbours": "3 Hf at 2.04 to 2.14 Å", "Bader_charge_e": -1.3, "shift_from_the_mean_eV": -0.24}]}], "structure_in_r²SCAN": {"shape": "One Lu lies on a 7-fold site of Hf, with 6 O at 2.08 to 2.33 Å and 1 S at 2.79 Å. One S lies 0.99 Å from a 3-fold site of O, with 2 O at 1.58 to 1.61 Å, 3 Hf at 2.44 to 3.08 Å and 1 Lu at 2.79 Å. Those two atoms are 2.79 Å apart. Of the host's other atoms, these have drawn apart: Hf–O from 2.14 to 3.02 Å. The site of O that holds S is of kind 2 of 2, which has 3 Hf at 2.04 to 2.14 Å in the perfect crystal.", "largest_force_eV_per_Å": 0.03, "triplet_above_the_closed_shell_at_this_structure_and_k_point_eV": 3.02, "nearest_and_most_shifted_atoms": {"columns": "atom, x, y and z (Å from the defect's middle), Bader charge (e), and initial-state shift (eV; Hf 4f, Lu 4d, O 1s and S 2p) from its own site in the perfect crystal, or for one of the defect's own atoms from its reference", "rows": ["Lu1 -0.667 0.847 -0.883 +2.18 +1.59", "S2 0.668 -0.847 0.883 +1.14 +5.85", "O3 0.649 -1.068 -0.682 -1.30 +3.05", "O4 0.851 -2.238 1.670 -1.28 +3.32", "O5 -1.286 2.206 -2.327 -1.35 +0.50", "O6 1.266 1.658 -0.431 -1.32 +0.58", "O7 -1.680 2.261 0.395 -1.36 +0.55", "O8 -1.565 -0.444 -2.468 -1.37 +0.61", "O9 -2.181 -0.454 0.254 -1.36 +0.67", "Hf10 -1.439 -1.566 1.887 +2.53 +0.57", "O11 3.131 -0.498 0.155 -1.33 +0.60", "Hf12 2.171 1.205 1.395 +2.56 +0.50", "O13 -0.245 -0.791 3.458 -1.31 +0.97", "O14 2.601 -0.340 2.790 -1.35 +0.68", "Hf15 2.551 -2.030 -1.251 +2.65 +0.68", "O16 1.306 -3.574 -0.619 -1.29 +0.38", "Hf17 1.508 -1.855 4.001 +2.67 +0.88", "O18 0.736 2.463 2.087 -1.30 +0.70", "O19 -2.718 -0.347 2.859 -1.33 +0.75", "O20 -2.118 -3.084 3.052 -1.33 +0.87", "O21 3.609 2.244 0.393 -1.33 +0.70"]}, "references": {"Lu_Hf(-1)": "One Lu lies on a 7-fold site of Hf, with 7 O at 2.14 to 2.33 Å.", "S_O(0)": "One S lies 0.70 Å from a 3-fold site of O, with 4 Hf at 2.37 to 3.05 Å and 8 O at 2.68 to 3.00 Å. The site of O that holds S is of kind 2 of 2, which has 3 Hf at 2.04 to 2.14 Å in the perfect crystal."}, "primitive_cell_Å": ["5.1136 0.0000 -0.0068", "0.0000 5.1816 0.0000", "-0.8647 0.0000 5.2237"], "supercell_matrix": [[-1, 2, -1], [1, 2, 1], [2, -1, -1]], "nearest_image_Å": 12.4}, "run_times": ["r²SCAN relaxation in VASP, with core levels and a triplet's single point, 3 runs (144 atoms): 653 to 1,755 s each on 16 vCPUs (AMD EPYC).", "r²SCAN relaxation of the perfect cell in VASP, with core levels (144 atoms): 401 s on 16 vCPUs (AMD EPYC).", "r²SCAN single point in VASP, and its Bader charges in critic2, 4 runs (144 atoms): 358 to 600 s each on 16 vCPUs (AMD EPYC, Intel Xeon).", "r²SCAN single points without a core hole and with each, in VASP, from a semilocal warm-up, 4 runs (144 atoms): 464 to 2,547 s each on 16 vCPUs (AMD EPYC).", "HSE06 single point without a core hole, in VASP, from a semilocal warm-up, 4 runs (144 atoms): 1,545 to 2,392 s each on 16 vCPUs (AMD EPYC).", "HSE06 single point with a core hole, in VASP, from a semilocal warm-up, 7 runs (144 atoms): 1,078 to 3,226 s each on 16 vCPUs (AMD EPYC, Intel Xeon).", "PBEsol single points without a core hole and with each, in VASP, from a semilocal warm-up, 4 runs (144 atoms): 318 to 1,182 s each on 16 vCPUs (AMD EPYC).", "PBEsol single point without a core hole, in VASP, from a semilocal warm-up (144 atoms): 178 s on 16 vCPUs (AMD EPYC)."]}